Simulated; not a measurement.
{"step": "CH3NH* → CH2NH* + H*", "face": "C49-TiSi₂(021)", "about": "Part of a network of reactions for the thermal atomic layer deposition of TiSi2 on itself. The slab was cut from the crystal at rev-vdW-DF2's lattice (a = 3.537, b = 13.585, c = 3.572 Å), and is 8.6 Å thick, with its lowest 56% of atoms held and Si outermost. In rev-vdW-DF2 it had the lowest surface energy, by only 0.1%, of 34 endings of 9 low-index faces that aren't polar, each in its smallest cell, at chemical potentials midway between those of the film's equilibria with its two neighbouring solids. In rev-vdW-DF2's tests of this slab with Cl, CO and an adatom, a finer k-mesh than the energies' moved an energy of adsorption by up to 0.010 eV (0.7%), a wider cell (where the site was the same) by 0.01 eV (0.8%), and more held layers by 0.04 eV (3.3%), where the percentages are of those energies' mean size. By rev-vdW-DF2's static energies this ending would take up more Si even at the film's Si-poor limit, so a lone fragment here binds to a face that would probably be partly covered. The solid TiSi2 of a cycle's reactions is the usual form, against which this one's static energy is -0.015 eV an atom in rev-vdW-DF2. The film is taken to be this form of the crystal, though it may grow in another, or be amorphous.", "method": "Plane-wave PAW DFT in our DFT code. rev-vdW-DF2 made the structures and vibrations, from starts that learned potentials proposed, and r²SCAN+rVV10, optB88-vdW and RPBE are single points on those structures. optB88-vdW is close kin to rev-vdW-DF2, so their agreement shows little, and RPBE has no dispersion, so it binds large fragments too weakly. A star marks what is adsorbed. Each fragment is alone in its cell on a clean face, where a film that grows is crowded and rough. Energies are electronic, with no zero-point energy unless they say so. The slab is Ti30Si60, with its lowest 50 atoms held, in a cell of 1.36 nm² by 25 Å, with a dipole correction. Its k-mesh is 2×2 shifted for structures and 3×3 for energies, which are extrapolated from a Gaussian smearing of 0.2 eV. Each energy had a search for lower electronic states. rev-vdW-DF2's also tested for a magnet, and the other methods have spin only where it found one. Wavenumbers are with the slab held still, so by the reduced mass the stretch of a bond to one of its atoms is too low, by up to about half where that atom is much the lighter. Reactants and products are each at their lowest found, and apart, from runs that aren't among those timed here. Atoms count as bonded within 1.22 times the sum of their covalent radii plus 0.1 Å, and hollows of different stacking aren't told apart.", "search": "The learned potential PET-MAD began 18 scans and 40 guesses with the bonds half made, and refined the lowest, which it also tried at 24 other places. Another learned potential climbed from 32 copies of the lowest tops. DFT tried 3 of the lowest paths, and a lower one may exist. Moves between sites and conformers are taken to be faster than the step. One calculator jumped between all these structures, which is the likely cause of any warning on its trajectory's energy.", "known_errors": ["Against 15 barriers of small molecules on Ru, Rh, Ir and NiAl, derived from measurements (three are those of functionals that match molecular beams, one of them RPBE), the mean absolute error was 0.41 eV (46% of the mean size) in rev-vdW-DF2, 0.50 (55%) in r²SCAN+rVV10, 0.35 (39%) in optB88-vdW and 0.16 (18%) in RPBE. On average rev-vdW-DF2 put the 7 from the gas 0.56 eV (77%) too low, the 5 splittings on the surface 0.29 eV (31%) too low and the 3 recombinations 0.28 eV (22%) too high. In rev-vdW-DF2, 29 differences between them of over 0.2 eV (0.87 on average) were 58% off, and 86% had the right sign. So rev-vdW-DF2 missed our pass mark (0.2 eV and 25%, with differences under 50% off and 85% right in sign). RPBE met it. Trends between faces are barely tested. No measured case had a halogen, a precursor or a large ligand, or was on Mo or a silicide.", "A random 162 steps were searched again on PET-MAD alone, about three times as hard and from another seed. In rev-vdW-DF2 its top was over 0.1 eV lower (about 14% of a typical barrier) in 24, and that much higher in 11. Only 10 of the lower ones were converged saddles that lead to the products, and those were at most 0.5 eV lower.", "As a test of the program alone, VASP made r²SCAN+rVV10 single points on the same structures for 1099 steps of smaller fragments without spin. Its barriers differed from our DFT code's by a mean 0.004 eV (0.6% of their mean size), and by at most 0.03."], "outcome": "The top is a saddle that was converged on DFT's forces, with a negative curvature along its mode. DFT relaxations from its two sides gave the structures before and after it. Those could stop at 0.05 eV/Å, so either may be a shelf and no true minimum.", "top_above_the_reactants_eV": {"rev-vdW-DF2": 1.47, "r²SCAN+rVV10": 1.59, "optB88-vdW": 1.54, "RPBE": 1.68, "range": "0.21 eV, 13% of their mean size (0.12 eV without RPBE)"}, "reaction_energy_eV": {"rev-vdW-DF2": 0.58, "r²SCAN+rVV10": 0.53, "optB88-vdW": 0.57, "RPBE": 0.75, "range": "0.22 eV, 36% of their mean size (0.05 eV without RPBE)", "signs": "agree"}, "rates": {"about": "By transition-state theory, at kT/h over the highest in free energy of the top and the two sides, with no tunnelling, diffusion or count of equivalent paths. Where two fragments meet, a constant is per site, and is to be multiplied by both coverages. The adsorbate's atoms vibrate harmonically on a rigid slab, with imaginary modes and those under 50 cm⁻¹ raised to that, which understates the entropy of what is loosely bound.", "°C": [200, 300, 400], "forward": {"rev-vdW-DF2_zero_point_change_to_the_top_eV": -0.19, "rev-vdW-DF2_prefactor_over_the_top_at_300_°C_per_s": "3.0e+12", "log10_rate_constant_per_s": {"rev-vdW-DF2": [-1.3, 1.2, 2.9], "r²SCAN+rVV10": [-2.5, 0.1, 2.0], "optB88-vdW": [-2.0, 0.6, 2.4], "RPBE": [-3.5, -0.6, 1.4], "range": [2.2, 1.8, 1.5], "range_without_RPBE": [1.2, 1.1, 0.9]}}, "backward": {"rev-vdW-DF2_zero_point_change_to_the_top_eV": -0.04, "rev-vdW-DF2_prefactor_over_the_top_at_300_°C_per_s": "1.2e+13", "log10_rate_constant_per_s": {"rev-vdW-DF2": [3.9, 5.6, 6.7], "r²SCAN+rVV10": [2.1, 4.1, 5.4], "optB88-vdW": [3.0, 4.8, 6.1], "RPBE": [3.6, 5.3, 6.5], "range": [1.8, 1.5, 1.3], "range_without_RPBE": [1.8, 1.5, 1.3]}}}, "in_rev-vdW-DF2": {"apart": {"CH3NH*": "N to 1 Si and 1 Ti", "CH2NH*": "C to 1 Si; N to 2 Ti", "H*": "H to 1 Si"}, "along_the_path": {"before": {"eV_against_the_top_on_the_structures_mesh": -1.37, "parting_C1–H3_Å": 1.1, "bonded": "N to 1 Si and 1 Ti"}, "top": {"eV_against_the_top_on_the_structures_mesh": 0.0, "parting_C1–H3_Å": 1.82, "bonded": "C to 1 Ti; H to 1 Si and 1 Ti; N to 1 Si and 1 Ti"}, "after": {"eV_against_the_top_on_the_structures_mesh": -0.35, "parting_C1–H3_Å": 2.58, "bonded": "C to 1 Ti; H to 1 Si and 1 Ti; N to 1 Si and 1 Ti"}}, "at_the_top": {"bonds_to_the_slab_Å": {"C1–Ti(s)": [2.36], "H3–Si(s)": [1.67], "H3–Ti(s)": [1.99], "N5–Si(s)": [1.79], "N5–Ti(s)": [2.26]}, "own_bonds_Å": {"C1–H2": 1.09, "C1–H4": 1.09, "C1–N5": 1.38, "N5–H6": 1.03}, "bader_charge_e": -1.25, "bader_charges_e": {"C1": 0.23, "H2": 0.06, "H3": -0.48, "H4": 0.06, "N5": -1.51, "H6": 0.4}, "work_function_eV": {"clean": 4.95, "with_it": 4.54}, "d_band_centre_of_the_bonded_atoms_when_clean_eV": 1.01, "largest_move_of_a_slab_atom_Å": 0.4, "wavenumbers_cm-1": "502i 151 257 285 375 512 617 684 866 892 1073 1205 1280 1339 1423 2987 3098 3248", "structure_Å": "C1 0.00 0.00 1.36; H2 0.73 0.24 2.14; H3 -0.02 1.53 0.36; H4 -1.03 0.33 1.53; N5 0.14 -1.24 0.75; H6 0.96 -1.80 1.02; Ti(s) 0.85 0.20 -0.84; Si(s) 0.86 2.90 0.04; Si(s) -0.96 -1.97 -0.46"}}, "doubts": ["Some of these results are doubtful; see the notes after them."], "notes_on_the_results": {"doubts": ["CH2NH* moves an atom of the slab by 1.02 Å, so it doesn't simply lie on the face as that was cut."]}, "run_times": ["a search for a fragment's poses with the learned potential PET-MAD (96 atoms): 190 s on 16 vCPUs (AMD EPYC).", "a search for a step's saddles with the learned potential PET-MAD (96 atoms): 2,030 s on 16 vCPUs (Intel Xeon).", "rev-vdW-DF2 search for a saddle and its ends in our DFT code, with the learned potential PET-MAD choosing the steps (96 atoms): 741 s on 16 vCPUs (AMD EPYC).", "rev-vdW-DF2 relaxation of a slab in our DFT code (90 atoms): 52 s on 16 vCPUs (Intel Xeon).", "rev-vdW-DF2 single point on a slab in our DFT code, with a search for lower electronic states, 3 runs (90 to 96 atoms): 31 to 283 s each on 16 vCPUs (AMD EPYC, Intel Xeon).", "r²SCAN+rVV10 single point on a slab in our DFT code, with a search for lower electronic states, 2 runs (90 to 96 atoms): 119 to 345 s each on 16 vCPUs (AMD EPYC, Intel Xeon).", "optB88-vdW single point on a slab in our DFT code, with a search for lower electronic states, 2 runs (90 to 96 atoms): 33 to 76 s each on 16 vCPUs (AMD EPYC, Intel Xeon).", "RPBE single point on a slab in our DFT code, with a search for lower electronic states, 2 runs (90 to 96 atoms): 44 to 84 s each on 16 vCPUs (AMD EPYC, Intel Xeon).", "searches for saddles and their ends with a learned potential, and not DFT (96 atoms): 19 s on one shared H100.", "rev-vdW-DF2 force constants of an adsorbate by finite differences in our DFT code (96 atoms): 641 s on 16 vCPUs (AMD EPYC)."]}